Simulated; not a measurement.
{"material": "amorphous Si₆₇La₃₃ oxide", "nominal_atomic_percent": {"La": 11.64, "O": 64.73, "Si": 23.63}, "how_its_cells_were_made": "The learned potential PET-MAD-S 1.6 cooled 6 melts of about 102 atoms (starting temperature 3800 to 4300 K) at 84 to 94 K/ps, with its pressure corrected to DFT's, to 45% of their starting temperature, and then to 300 K in a few ps. VASP, in r²SCAN+rVV10 without spin, then relaxed each glass's atoms and volume at 0 K. Springs kept the hot anions from pairing. So fast a quench leaves more disorder than a real glass has, and the composition may really crystallise or unmix.", "cell": "Number 4 of 6. One cell's values scatter about the glass's.", "atoms_in_the_cell": {"La": 12, "O": 66, "Si": 24}, "structure": {"method": "A learned potential's quench, last relaxed in r²SCAN+rVV10 by our DFT code.", "cubic_cell_side_angstrom": 11.399, "positions_angstrom": {"La": [[7.94, 4.63, 0.28], [1.93, 7.28, 10.38], [5.98, 11.05, 3.06], [7.79, 9.07, 0.17], [2.6, 8.62, 2.7], [8.71, 6.34, 8.21], [1.32, 0.03, 6.16], [4.29, 5.6, 0.78], [4.32, 2.95, 5.89], [6.72, 9.49, 7.89], [7.72, 3.47, 3.9], [11.33, 3.83, 6.85]], "O": [[9.31, 4.11, 2.17], [10.56, 10.02, 10.55], [7.86, 8.16, 6.4], [10.8, 1.39, 6.78], [10.24, 10.54, 7.99], [0.06, 5.41, 3.04], [6.48, 7.09, 8.48], [1.99, 6.57, 1.51], [8.87, 1.36, 0.1], [6.47, 6.66, 11.21], [1.75, 10.53, 8.19], [2.73, 4.67, 6.09], [8.93, 4.0, 7.23], [4.18, 6.55, 9.84], [5.5, 4.0, 10.96], [2.58, 1.93, 7.27], [3.75, 8.07, 0.54], [3.27, 9.83, 10.3], [8.39, 0.16, 6.57], [7.28, 1.88, 2.18], [11.19, 8.7, 6.01], [11.19, 8.19, 8.68], [4.0, 0.38, 8.86], [3.91, 7.22, 5.95], [7.56, 10.92, 9.92], [3.97, 9.22, 7.8], [6.89, 2.05, 7.32], [0.47, 3.85, 9.04], [4.61, 2.87, 8.61], [2.44, 2.33, 9.96], [3.05, 1.49, 4.54], [5.39, 10.14, 0.88], [9.13, 1.38, 8.88], [6.84, 2.06, 10.08], [9.74, 1.08, 2.73], [2.38, 4.23, 2.32], [11.1, 10.65, 1.6], [4.68, 5.19, 4.51], [1.86, 7.67, 7.38], [6.63, 1.45, 4.79], [2.44, 1.69, 1.87], [2.29, 6.31, 4.07], [1.07, 8.77, 0.48], [10.36, 10.4, 4.27], [6.57, 4.12, 5.96], [4.75, 7.13, 2.8], [6.92, 9.32, 4.13], [6.3, 4.98, 2.49], [0.97, 0.33, 3.58], [0.46, 8.41, 3.45], [11.0, 6.21, 7.0], [9.08, 5.63, 10.24], [2.29, 4.97, 10.66], [5.61, 8.79, 10.11], [7.98, 10.83, 1.7], [7.0, 6.68, 4.35], [6.8, 4.23, 8.66], [5.78, 11.14, 6.56], [10.02, 3.79, 4.64], [9.77, 8.39, 0.98], [0.8, 3.16, 0.31], [9.29, 7.97, 4.23], [3.47, 10.88, 2.87], [0.27, 2.86, 2.82], [2.61, 9.5, 5.48], [8.72, 8.65, 9.21]], "Si": [[10.99, 9.35, 0.62], [9.64, 0.59, 7.56], [5.73, 6.1, 3.53], [3.31, 1.85, 8.72], [8.49, 0.96, 1.64], [10.86, 11.33, 3.02], [10.67, 8.78, 4.43], [0.25, 7.66, 7.16], [4.5, 9.3, 11.26], [5.86, 3.26, 9.61], [2.54, 0.75, 3.19], [10.58, 4.04, 3.15], [1.47, 3.64, 10.27], [3.21, 10.37, 8.77], [7.38, 3.61, 7.25], [1.6, 5.64, 2.73], [5.67, 7.11, 9.85], [7.74, 8.1, 4.79], [3.36, 5.86, 5.23], [10.15, 9.4, 9.13], [8.09, 1.01, 10.09], [3.09, 8.47, 6.6], [6.91, 0.81, 6.25], [1.47, 2.96, 1.75]]}}, "density": {"method": "The volume that VASP's r²SCAN+rVV10 gave after the learned potential's quench.", "known_error": "It was 4% from the measured density (root mean square) in 45 oxide glasses and dense films.", "g_per_cm3": 3.81}, "thermal_conductivity": {"method": "Calculated by the harmonic theory of Allen and Feldman, in r²SCAN+rVV10 without spin, by our plane-wave PAW DFT code. That relaxed the cell's atoms again at its volume, to 0.003 eV/Å, and found its force constants by perturbation theory, at 500 eV and Γ. They were interpolated to 4×4×4 wavevectors, with the long-ranged forces of the Born charges. A mode's diffusivity sums its couplings to the others by the heat flux, and we gave that sum's delta function a Gaussian's standard deviation of 1.3 meV, which is four spacings of the lower half of the modes. The modes have Bose–Einstein statistics, and the structure is frozen at every temperature. Anharmonicity, the long free paths of sound waves, any electrons' heat and a film's interfaces are left out.", "known_error": "It usually reads low, and it failed its check on films. For about 55 bulk oxide glasses at room temperature, it gave a median 0.8 of the measured value, and 0.65 to 1.1 for eight in ten. About a quarter of those were measured as diffusivities, which we multiplied by our own heat capacities. For 19 oxide and nitride films the median was 0.8 too, but that range was 0.5 to 1.6, and it predicted the changes between one laboratory's films no better than assuming none. In–Zn and In–Ga–Zn oxides read 0.45 to 0.75, and no oxide of Hf or Zr could be checked. Other temperatures are nearly unchecked, and the cold values can be much lower still, as Si₃N₄'s was at 100 K.", "at_300_k_w_per_m_k": 0.64, "along_x_y_and_z_at_300_k_w_per_m_k": [0.643, 0.611, 0.665], "by_temperature_w_per_m_k": {"100 K": 0.355, "150 K": 0.465, "200 K": 0.541, "250 K": 0.597, "300 K": 0.64, "400 K": 0.7, "500 K": 0.739, "600 K": 0.765}}, "dielectric_response": {"method": "Perturbation theory in r²SCAN+rVV10 by our DFT code, on a shifted 2×2×2 mesh, with the ions' part from the harmonic modes at Γ. One soft mode can dominate that part in a cell.", "known_error": "These weren't themselves checked against measurements. In 356 oxide cells both constants were a median 2% above those of a method in VASP, whose static constant erred by about 25% against measured oxides. That one was 1.6 to 1.8 times too high for five of nine films with much La or Zr, and only 0.4 to 0.6 of the four highest measured constants, those of Nb₂O₅, SrTa₂O₆, LaLuO₃ and a bismuth borate.", "electronic_dielectric_constant": 2.85, "static_dielectric_constant": 9.75, "mean_born_charges_e": {"La": 3.91, "O": -1.89, "Si": 3.23}}, "run_times": ["r²SCAN+rVV10 relaxation, perturbation theory with a field and Allen–Feldman sums in our DFT code (102 atoms): 594 s on 16 vCPUs (AMD EPYC)."]}